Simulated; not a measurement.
{"material": "amorphous B₀.₈Sc₀.₂O₁.₅ on 4H-SiC", "family": "amorphous insulators on GaN and silicon carbide", "design": {"channel": "4H-SiC", "host": "B", "guest": "Sc", "share": 0.2, "nitrogen": 0}, "what": "one cell of amorphous B₀.₈Sc₀.₂O₁.₅", "formula": "Sc10B40O75", "method": "Quenched from the melt with the learned potential PET-MAD, which also gave the vibrations, and relaxed with its cell in r²SCAN (our DFT code). The gap with vibrations is from one snapshot, so its difference from the gap at rest is noisy. A gap is at Γ. It passes over one filled level for every 20 anions, and up to as many empty ones that are spread over fewer than ten atoms. The optical permittivity is from r²SCAN in VASP.", "check_against_measurements": {"summary": "Barriers for holes were compared with 18 photoemission values from three groups, mostly of simple oxides on GaN. A change of insulator within one group's values was 0.63 eV off, against 1.03 eV for predicting no change, but among the metal oxides alone it was hardly better than predicting no change. Barriers for electrons failed the same check (1.6 eV off, no better than no change), and oxynitrides, the interface's own dipole and the other properties are unchecked.", "properties": {"barrier for holes": {"bar": "missed, with an error in a change of 0.63 eV, where 0.5 was allowed and predicting no change gives 1.03", "least_change_taken_as_resolved": "0.65 eV"}}, "failed": {"barrier for electrons": "an error in a change of 1.63 eV, against a bar of 0.50 and 1.60 for predicting no change"}}, "known_limit": "Against 12 measured cases on GaN and SiC, ten of this method's conduction edges were within about 0.8 eV, as often high as low. MgO's was about 3 eV too low, and that of an oxide of Al and Ti 1.5 eV too high. So a change in the barrier for electrons between insulators was no better than predicting none.", "caveats": ["By our own rule, a cell is partly crystallised if its cations' strongest Bragg peak is over half a perfect crystal's. Glassy ones have 0.15 to 0.4 of it, and some lie between.", "The hybrid's gaps of these glasses can miss those of real films by about 2 eV either way. Silica's is 9.9 eV against a measured 8.9 (Afanas'ev and Stesmans, 2000), and MgO's barriers on GaN are 2.3 eV for holes and 0.1 for electrons, against a measured 1.2 and 2.8 (Supardan and colleagues, 2019)."], "quench_ps": 14.7, "partly_crystallised": false, "density_g_cm3": 2.071, "optical_permittivity_zz": 2.424, "gap_ev": {"r2scan": 5.158, "hse06": 6.631, "dielectric_dependent_pbe0": 9.031, "dielectric_dependent_pbe0_with_vibrations": 8.623}, "cations": {"B": {"anions_around": 3.1, "median_bond_angstrom": 1.371}, "Sc": {"anions_around": 5.6, "median_bond_angstrom": 2.136}}, "largest_force_left_ev_angstrom": 0.069, "structure_from_learned_potential": {"lattice_angstrom": [[11.89, 0.0, 0.0], [0.0, 11.89, 0.0], [0.0, 0.0, 11.89]], "sites_fractional": [["O", 0.229, 0.429, 0.26], ["O", 0.3716, 0.6602, 0.5913], ["Sc", 0.1876, 0.3532, 0.1008], ["O", 0.4588, 0.627, 0.2122], ["B", 0.9916, 0.2382, 0.0849], ["O", 0.1624, 0.2495, 0.8048], ["O", 0.8753, 0.8941, 0.5963], ["B", 0.1897, 0.8186, 0.9761], ["B", 0.4704, 0.0946, 0.2901], ["O", 0.2131, 0.9125, 0.0448], ["O", 0.9485, 0.1735, 0.4217], ["O", 0.6896, 0.7318, 0.1391], ["B", 0.8521, 0.524, 0.3017], ["B", 0.1, 0.0215, 0.6432], ["O", 0.4876, 0.7989, 0.7535], ["B", 0.9929, 0.3599, 0.5879], ["O", 0.3006, 0.2405, 0.1884], ["Sc", 0.9217, 0.6328, 0.5386], ["O", 0.942, 0.6478, 0.6963], ["B", 0.952, 0.0701, 0.3708], ["O", 0.7747, 0.4577, 0.3534], ["O", 0.1566, 0.9459, 0.7071], ["O", 0.5609, 0.238, 0.513], ["B", 0.1932, 0.9339, 0.814], ["O", 0.0842, 0.5525, 0.3133], ["O", 0.7885, 0.8967, 0.9774], ["B", 0.581, 0.3227, 0.4316], ["O", 0.8138, 0.5015, 0.7516], ["O", 0.2007, 0.0668, 0.2229], ["O", 0.3485, 0.5698, 0.8028], ["O", 0.6127, 0.8736, 0.2611], ["B", 0.8, 0.4542, 0.6234], ["B", 0.939, 0.9526, 0.5238], ["O", 0.1701, 0.8534, 0.3687], ["O", 0.697, 0.4068, 0.1756], ["O", 0.0535, 0.3287, 0.4927], ["B", 0.2034, 0.3513, 0.8478], ["B", 0.0438, 0.2383, 0.4254], ["O", 0.2091, 0.757, 0.5394], ["O", 0.7123, 0.6459, 0.8476], ["B", 0.504, 0.6499, 0.3166], ["O", 0.1358, 0.5292, 0.067], ["B", 0.5388, 0.8744, 0.8175], ["Sc", 0.1234, 0.9086, 0.225], ["O", 0.0124, 0.3116, 0.6881], ["O", 0.2903, 0.1017, 0.0448], ["B", 0.4859, 0.1511, 0.4853], ["O", 0.6153, 0.4817, 0.7851], ["B", 0.0914, 0.2319, 0.7193], ["O", 0.1833, 0.8292, 0.863], ["B", 0.6474, 0.9826, 0.251], ["O", 0.5277, 0.9884, 0.7818], ["B", 0.2505, 0.5392, 0.7567], ["B", 0.1086, 0.1391, 0.2503], ["O", 0.1636, 0.7212, 0.0274], ["O", 0.1931, 0.4421, 0.7777], ["O", 0.7358, 0.3603, 0.6229], ["O", 0.7447, 0.0134, 0.2015], ["O", 0.772, 0.7406, 0.5398], ["O", 0.5951, 0.6588, 0.6033], ["O", 0.8994, 0.98, 0.4177], ["B", 0.1456, 0.7762, 0.4469], ["B", 0.7058, 0.3896, 0.2897], ["O", 0.0472, 0.7095, 0.4356], ["O", 0.9212, 0.1556, 0.0571], ["O", 0.4407, 0.6354, 0.4105], ["B", 0.6946, 0.9352, 0.9259], ["Sc", 0.9656, 0.517, 0.0262], ["O", 0.8728, 0.5027, 0.1898], ["O", 0.0042, 0.3458, 0.0448], ["O", 0.2622, 0.6263, 0.2623], ["Sc", 0.5101, 0.9157, 0.6069], ["Sc", 0.4882, 0.598, 0.722], ["O", 0.5789, 0.0622, 0.3023], ["B", 0.4266, 0.711, 0.4956], ["B", 0.7746, 0.4749, 0.1244], ["B", 0.2496, 0.015, 0.9899], ["O", 0.3205, 0.6079, 0.0739], ["O", 0.079, 0.2198, 0.1653], ["O", 0.5881, 0.1824, 0.7776], ["O", 0.9681, 0.5533, 0.8706], ["Sc", 0.7599, 0.7086, 0.9957], ["O", 0.0912, 0.1334, 0.66], ["O", 0.9211, 0.695, 0.0633], ["B", 0.3493, 0.6185, 0.1845], ["B", 0.1911, 0.5366, 0.2796], ["O", 0.7801, 0.5173, 0.0216], ["B", 0.2561, 0.6743, 0.6039], ["B", 0.3046, 0.122, 0.164], ["O", 0.6809, 0.0454, 0.8948], ["O", 0.918, 0.4472, 0.5777], ["O", 0.466, 0.4339, 0.633], ["Sc", 0.2902, 0.2968, 0.3492], ["O", 0.464, 0.0663, 0.551], ["O", 0.1335, 0.208, 0.3566], ["O", 0.6116, 0.688, 0.3186], ["O", 0.9032, 0.6109, 0.3553], ["O", 0.4295, 0.1674, 0.3779], ["O", 0.6748, 0.9091, 0.5975], ["O", 0.1984, 0.6075, 0.6743], ["O", 0.7638, 0.5544, 0.5595], ["B", 0.7103, 0.543, 0.8024], ["B", 0.6415, 0.7653, 0.2346], ["B", 0.019, 0.6523, 0.326], ["O", 0.5207, 0.4181, 0.4407], ["B", 0.2064, 0.6163, 0.0525], ["O", 0.246, 0.3516, 0.9515], ["O", 0.405, 0.0666, 0.2035], ["O", 0.4472, 0.8199, 0.4918], ["O", 0.016, 0.0562, 0.2749], ["O", 0.6128, 0.8543, 0.9053], ["O", 0.9809, 0.8817, 0.1218], ["O", 0.6499, 0.3053, 0.3425], ["B", 0.7669, 0.8528, 0.5778], ["B", 0.4337, 0.4125, 0.5249], ["O", 0.0472, 0.9815, 0.5483], ["O", 0.3339, 0.3736, 0.4893], ["B", 0.6983, 0.6502, 0.5687], ["B", 0.5981, 0.0791, 0.8171], ["B", 0.9701, 0.7656, 0.1367], ["B", 0.9151, 0.5724, 0.775], ["Sc", 0.861, 0.0051, 0.0909], ["Sc", 0.5945, 0.3282, 0.6939], ["O", 0.2378, 0.0196, 0.8751], ["O", 0.0251, 0.7346, 0.2355]]}, "structure_after_r2scan": {"lattice_angstrom": [[12.291, 0.327, -0.184], [0.327, 11.117, 0.006], [-0.184, 0.006, 12.23]], "sites_fractional": [["O", 0.2447, 0.4423, 0.2513], ["O", 0.3726, 0.6623, 0.5816], ["Sc", 0.1923, 0.3468, 0.102], ["O", 0.4268, 0.6624, 0.2012], ["B", 0.9989, 0.238, 0.0933], ["O", 0.1502, 0.2337, 0.8199], ["O", 0.8708, 0.9114, 0.6028], ["B", 0.1523, 0.8284, 0.9658], ["B", 0.469, 0.0756, 0.3039], ["O", 0.1996, 0.9025, 0.0441], ["O", 0.9726, 0.1804, 0.4368], ["O", 0.6681, 0.6782, 0.139], ["B", 0.8568, 0.5107, 0.2956], ["B", 0.0968, 0.0211, 0.6619], ["O", 0.491, 0.7906, 0.7613], ["B", 0.0032, 0.3688, 0.5917], ["O", 0.3015, 0.2311, 0.1979], ["Sc", 0.9118, 0.6389, 0.532], ["O", 0.9455, 0.6471, 0.6856], ["B", 0.9715, 0.072, 0.3838], ["O", 0.7762, 0.4518, 0.3427], ["O", 0.1922, 0.9811, 0.7134], ["O", 0.575, 0.2344, 0.5], ["B", 0.2033, 0.9495, 0.8202], ["O", 0.0924, 0.5509, 0.3179], ["O", 0.7663, 0.8903, 0.0057], ["B", 0.5883, 0.3191, 0.4157], ["O", 0.8204, 0.5023, 0.7375], ["O", 0.2017, 0.0559, 0.2304], ["O", 0.3729, 0.5506, 0.7888], ["O", 0.6216, 0.8766, 0.1955], ["B", 0.8042, 0.4532, 0.6138], ["B", 0.9466, 0.9533, 0.5389], ["O", 0.1547, 0.8545, 0.3759], ["O", 0.7155, 0.3822, 0.1685], ["O", 0.0758, 0.3341, 0.5105], ["B", 0.2116, 0.3315, 0.8538], ["B", 0.0636, 0.2457, 0.4365], ["O", 0.1989, 0.7431, 0.5366], ["O", 0.7239, 0.6427, 0.8505], ["B", 0.474, 0.6786, 0.3042], ["O", 0.1289, 0.5275, 0.0705], ["B", 0.5376, 0.8706, 0.8257], ["Sc", 0.117, 0.8971, 0.2286], ["O", 0.0215, 0.3359, 0.6966], ["O", 0.3004, 0.0811, 0.0628], ["B", 0.4943, 0.1506, 0.488], ["O", 0.6296, 0.4843, 0.765], ["B", 0.0767, 0.2329, 0.7364], ["O", 0.1357, 0.8659, 0.8607], ["B", 0.6489, 0.9821, 0.2441], ["O", 0.5318, 0.9891, 0.7844], ["B", 0.2773, 0.5164, 0.7487], ["B", 0.1148, 0.1393, 0.2611], ["O", 0.1224, 0.7186, 0.9958], ["O", 0.2265, 0.4143, 0.7743], ["O", 0.7501, 0.3511, 0.6122], ["O", 0.7454, 0.028, 0.221], ["O", 0.7686, 0.7597, 0.5307], ["O", 0.5982, 0.6922, 0.598], ["O", 0.9228, 0.9791, 0.43], ["B", 0.1318, 0.773, 0.4507], ["B", 0.7145, 0.376, 0.2805], ["O", 0.0344, 0.7107, 0.4379], ["O", 0.9216, 0.16, 0.0783], ["O", 0.4171, 0.6571, 0.3958], ["B", 0.6778, 0.9323, 0.9463], ["Sc", 0.9649, 0.5149, 0.0168], ["O", 0.8823, 0.482, 0.1896], ["O", 0.0175, 0.3383, 0.0344], ["O", 0.2363, 0.6568, 0.2421], ["Sc", 0.5191, 0.909, 0.6147], ["Sc", 0.4968, 0.6017, 0.7086], ["O", 0.5773, 0.0426, 0.3134], ["B", 0.41, 0.7267, 0.4881], ["B", 0.7901, 0.4519, 0.1221], ["B", 0.2622, 0.9961, 0.0011], ["O", 0.2939, 0.633, 0.0625], ["O", 0.0816, 0.2254, 0.1773], ["O", 0.5969, 0.188, 0.7731], ["O", 0.9609, 0.5576, 0.8652], ["Sc", 0.7474, 0.6944, 0.0044], ["O", 0.0453, 0.1288, 0.6867], ["O", 0.9058, 0.6921, 0.0752], ["B", 0.3227, 0.6479, 0.17], ["B", 0.1903, 0.5503, 0.2712], ["O", 0.793, 0.4948, 0.0206], ["B", 0.2608, 0.662, 0.5976], ["B", 0.3051, 0.1035, 0.1792], ["O", 0.6676, 0.0488, 0.9104], ["O", 0.9163, 0.4469, 0.5641], ["O", 0.4892, 0.4428, 0.6074], ["Sc", 0.2969, 0.3017, 0.35], ["O", 0.4732, 0.0748, 0.5641], ["O", 0.1445, 0.2145, 0.3629], ["O", 0.5772, 0.7143, 0.3076], ["O", 0.9072, 0.598, 0.3525], ["O", 0.4323, 0.16, 0.385], ["O", 0.6769, 0.9342, 0.6074], ["O", 0.2183, 0.5874, 0.6691], ["O", 0.7572, 0.5613, 0.5531], ["B", 0.721, 0.543, 0.7908], ["B", 0.6232, 0.7546, 0.2114], ["B", 0.0137, 0.6479, 0.3303], ["O", 0.5241, 0.4212, 0.418], ["B", 0.1832, 0.6235, 0.0422], ["O", 0.2475, 0.3364, 0.9577], ["O", 0.4009, 0.0393, 0.2256], ["O", 0.4317, 0.8405, 0.496], ["O", 0.0259, 0.0581, 0.2879], ["O", 0.6021, 0.8478, 0.9193], ["O", 0.9718, 0.888, 0.1231], ["O", 0.6563, 0.2948, 0.3327], ["B", 0.7665, 0.8754, 0.58], ["B", 0.4477, 0.424, 0.5044], ["O", 0.0521, 0.9584, 0.5778], ["O", 0.3468, 0.3922, 0.4777], ["B", 0.6963, 0.6691, 0.5621], ["B", 0.5983, 0.0823, 0.8209], ["B", 0.9571, 0.7668, 0.1427], ["B", 0.9164, 0.5748, 0.7661], ["Sc", 0.8453, 0.014, 0.1025], ["Sc", 0.6112, 0.3246, 0.673], ["O", 0.2787, 0.9959, 0.8899], ["O", 0.0114, 0.7358, 0.2414]]}, "run_times": ["r²SCAN and HSE06 on the channel's crystal in our DFT code (8 atoms): 8 s on 16 vCPUs (Intel Xeon).", "melt, quench and vibrations of the glass with PET-MAD, 6 runs (125 atoms): 2,431 to 2,560 s each on 4 vCPUs (AMD EPYC).", "r²SCAN relaxation of the glass in our DFT code, 6 runs (125 atoms): 290 to 943 s each on 16 vCPUs (AMD EPYC).", "levels of the glass in our DFT code, once with HSE06 and twice with dielectric-dependent PBE0, 6 runs (125 atoms): 259 to 428 s each on 16 vCPUs (AMD EPYC, Intel Xeon).", "melt and quench of the insulator on the channel with PET-MAD, 10 runs (295 atoms): 760 to 7,579 s each on 16 vCPUs (AMD EPYC, Intel Xeon).", "r²SCAN relaxation of the stack in our DFT code, 10 runs (391 atoms): 190 to 588 s each on 16 vCPUs (AMD EPYC, Intel Xeon)."]}